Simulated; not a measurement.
{"formula": "Rb2MnF6", "space_group": "Fm-3m", "property": "dielectric response", "method": {"name": "r²SCAN+U (U = 1.7 eV on Mn) finite displacements for the vibrations and the Born charges, by forces and Berry phases, and HSE06 perturbation theory for the electronic permittivity, at 0 K, in its magnetic order", "program": "dft", "known_error": "In our tests of this method on magnetic insulators in which HSE06 gave a value, most of them with a U, the electronic permittivity was typically 5% from the measured one (12 crystals, whose mean errors reached 10%), and the static one typically 7% (15, many measured at room temperature, whose mean errors reached 21%)."}, "notes": ["Perturbation theory here doesn't take r²SCAN with spin, so the electronic permittivity is HSE06's, on the same structure.", "The indices and the reflectance, at normal incidence, hold well below the gap and above the vibrations, and the polarisability is by Clausius and Mossotti's relation.", "Tensors have x along a and y in the plane of a and b, and a Born tensor is that of the atom at its site's listed position, with a row for each direction of the field.", "The listed frequencies are harmonic, at Γ and transverse, with each degenerate set given once. Stability away from Γ wasn't calculated.", "The remaining notes are on the crystal's structure and ground state.", "In our tests on five chlorides and bromides, the gap in r²SCAN with a U was up to 1.5 eV too narrow. We have tested no fluoride, whose gap may be several eV too narrow.", "r²SCAN+U can choose the wrong magnetic order, or give one to a crystal that really has none."], "caution": "The crystal's structure or ground state is in some doubt; see the notes after the results.", "structure": {"cell": {"a": 8.472}, "sites": [["Rb", "8c", 0.25, 0.25, 0.25], ["Mn", "4a", 0, 0, 0], ["F", "24e", 0.214, 0, 0]], "relaxed_in": "r²SCAN+U (U = 1.7 eV on Mn)", "starting_structure": "a measured one from the Crystallography Open Database"}, "values": {"static_permittivity": 4.9, "electronic_permittivity": 2.12, "ionic_permittivity": 2.78, "refractive_index": 1.46, "principal_refractive_indices": [1.455, 1.455, 1.455], "birefringence": 0.0, "reflectance_below_the_gap": 0.034, "electronic_polarisability_Å3_per_formula_unit": 9.85, "static_permittivity_tensor": [[4.9, 0, 0], [0, 4.9, 0], [0, 0, 4.9]], "electronic_permittivity_tensor": [[2.12, 0, 0], [0, 2.12, 0], [0, 0, 2.12]], "born_charges_e": [{"site": "Rb", "mean": 1.22}, {"site": "Mn", "mean": 3.13}, {"site": "F", "mean": -0.93, "tensor": [[-1.49, 0, 0], [0, -0.65, 0], [0, 0, -0.65]]}], "infrared_active_frequencies_cm-1": [100, 328, 623], "permittivity_that_each_adds": [2.32, 0.1, 0.36], "other_optical_frequencies_cm-1": [80, 83, 224, 297, 503, 591], "highest_polar_longitudinal_frequency_cm-1": 676}, "measured": ["Measured: highest zone-centre phonon 630 cm⁻¹ (powder, infrared absorption in Nujol mull).", "Measured on Rb2MnF6 (hexagonal, K2MnF6 type, P63mc): refractive index 1.5 (approximate, mean of weakly birefringent crystal)."], "ground_state": {"method": "r²SCAN+U", "program": "dft", "energy_above_hull_meV_per_atom": 0, "magnetic_order": "ferromagnetic", "kind_of_order_is_decided_in_this_method": false}, "notes_on_the_results": {"notes": ["Of the 2.78 that the ions add to the mean permittivity, 2.32 comes from the vibration at 100 cm⁻¹ (kinetic energy 50% Rb, 34% F and 16% Mn) and 0.36 from that at 623 cm⁻¹ (54% F and 46% Mn). The polar vibrations' mean frequency, weighted by what each adds and taken over inverse squares, is 109 cm⁻¹.", "The lowest optical vibration's kinetic energy is 100% F, and the highest one's 54% F and 46% Mn.", "The structure's symmetry forbids piezoelectricity.", "For comparison, the crystal was relaxed again and calculated wholly in PBEsol, with a U of 3.9 eV on Mn. Its volume there is 0.7% larger. Its gap on the k-mesh is then 3.58 eV. That gives a mean electronic permittivity of 2.23 and a static one of 5.89, with the lowest vibration at 60 cm⁻¹. That relaxation, and any run in PBEsol with phonons or Berry phases, count in this record's times, but not in its values.", "The remaining notes are on the crystal's structure and ground state.", "The magnetic order is undecided, since the lowest states are too close to rank with confidence.", "The gap depends on the order: in r²SCAN+U and on the same k-points, another state, with opposed spins and no net moment, has a gap that is 0.06 eV wider."]}, "run_times": {"this_property": ["r²SCAN+U finite-difference Γ-point phonons with their ground state (9 atoms, 4×4×4 k-mesh, spin-polarised): 18 s on 16 vCPUs (AMD EPYC).", "r²SCAN+U single point with Berry-phase polarisation, 6 runs (9 atoms, 4×4×4 k-mesh, spin-polarised): 6 to 14 s each on 4 vCPUs (AMD EPYC), summing to 59 s.", "HSE06 single point (9 atoms, 16 k-points, spin-polarised): 7 s on 16 vCPUs (AMD EPYC).", "HSE06 DFPT permittivity and Born charges with their ground state (9 atoms, 16 k-points, further k-points of its own for the field's response, spin-polarised): 61 s on 16 vCPUs (AMD EPYC).", "PBEsol+U single point, 2 runs (9 atoms, spin-polarised): 7 s (4×4×4 k-mesh) and 8 s (6×6×6 k-mesh) on 4 vCPUs (AMD EPYC).", "PBEsol+U relaxation (9 atoms, 4×4×4 k-mesh, spin-polarised, 5 steps): 10 s on 4 vCPUs (AMD EPYC).", "PBEsol+U single point with band energies, 3 runs (9 atoms, 6×6×6 k-mesh, spin-polarised): from 8 s (bands at 11 k-points) to 11 s (bands at 32 k-points) on 4 vCPUs, summing to 27 s.", "PBEsol+U DFPT Γ-point phonons, permittivity and Born charges with their ground state (9 atoms, 4×4×4 k-mesh, further k-points of its own for the field's response, spin-polarised): 47 s on 4 vCPUs (AMD EPYC).", "Together these used 33 vCPU-minutes."]}}